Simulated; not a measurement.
{"formula": "La2Mg4FeCu", "space_group": "Amm2", "property": "orbital make-up of the electronic states", "method": {"name": "r²SCAN, with Löwdin's projections of the states", "program": "our DFT code", "known_error": "In our tests on 61 crystals, our DFT code and VASP agreed within 0.05 eV on a centre and 1 point on a share nine times in ten, but another choice of orbitals often changes a share by 10 to 60% of itself, and typically moves a centre by 0.1 eV, or by 0.3 for an early metal's d and 0.7 for a metal's p."}, "notes": ["Our DFT code projects the states on free atoms' orbitals, made orthogonal by Löwdin's method, and our own script averages over energy, so counts and shares are approximate.", "A shell's centre is the mean energy of the middle 80% of its filled states, over all its element's atoms, and its marks are the means around their 10% and 90% points. Its count includes its share of the bonds, so a formally empty shell has one too.", "Energies are from the Fermi level, and states are counted down to −12 eV, or −17 for La 5d. A shell may have gaps between its marks, so its centre is a mean and needn't be a level. Weight in a distant band can pull a mark far out, and the centre too.", "Densities of states are of both spins, and are converged to about 5%, except beside narrow peaks and in dips. Those at the Fermi level are averaged over about 0.1 eV, so beside a steep edge they take in its tail.", "The rest of the states lies in shells that aren't named, such as most elements' outer s, or in no orbital, as between the atoms. Most metals' empty p shells aren't projected on, so their neighbours' counts and shares take in part of that weight.", "The d shell of La is wide enough to take in part of the neighbours' states, so its weight in the filled states and at the Fermi level can be too high.", "The f shell of La is empty in the free atom, so its count is mixed in from other states, and its weight in the filled states and at the Fermi level depends much on the projection.", "The remaining notes are on the crystal's structure and ground state.", "r²SCAN puts the magnetic metals Cr, Fe and Co too low in energy beside many of their compounds, so one that has been made can seem unstable, most of all where that element is among its competing phases.", "r²SCAN can give a metal moments that are too large, or that the real one lacks, and can choose the wrong order."], "values": {"filled_shells": {"La 5d": {"electrons_per_atom": 2.9, "centre_eV": -1.61, "lower_mark_eV": -3.7, "upper_mark_eV": -0.3}, "La 4f": {"electrons_per_atom": 0.2, "centre_eV": -1.11, "lower_mark_eV": -3.1, "upper_mark_eV": -0.1}, "Fe 3d": {"electrons_per_atom": 6.9, "centre_eV": -2.23, "lower_mark_eV": -3.3, "upper_mark_eV": -0.5}, "Cu 3d": {"electrons_per_atom": 9.8, "centre_eV": -3.26, "lower_mark_eV": -3.5, "upper_mark_eV": -2.9}}, "states_at_the_fermi_level_per_eV_per_atom": 0.57, "mean_states_per_eV_per_atom_in_ranges_from_the_fermi_level": {"−1.5 to 0 eV": 0.72, "−0.3 to 0 eV": 0.68, "0 to 0.3 eV": 0.63, "0 to 1.5 eV": 0.79}, "shares_at_the_fermi_level_percent": {"La 5d": 40, "Fe 3d": 21, "La 4f": 5, "Cu 3d": 1, "the rest": 33}, "states_at_the_fermi_level_per_eV_per_atom_of_its_element": {"La 5d": 0.91, "La 4f": 0.11, "Fe 3d": 0.96, "Cu 3d": 0.05}}, "structure": {"cell": {"a": 8.32, "b": 4.419, "c": 10.233}, "sites": [["La", "2a", 0, 0, 0], ["La", "2b", 0.5, 0, 0.1082], ["Mg", "4c", 0.1965, 0, 0.7079], ["Mg", "4c", 0.3043, 0, 0.3983], ["Fe", "2a", 0, 0, 0.2709], ["Cu", "2b", 0.5, 0, 0.8199]], "relaxed_in": "r²SCAN", "starting_structure": "a calculated one from the Open Quantum Materials Database"}, "ground_state": {"method": "r²SCAN", "program": "our DFT code", "energy_above_hull_meV_per_atom": 108, "magnetic_order": "ferromagnetic"}, "notes_on_the_results": {"notes": ["Within 1.5 eV of the Fermi level the density of states, per eV and atom and averaged over about 0.1 eV, is highest (1.22) at +1.35 eV. Within 1.5 eV of the Fermi level it is lowest (0.50) at the lower end of that range."]}, "run_times": {"this_property": ["Our DFT code, r²SCAN single point with density of states (8 atoms, 405 k-points, 2,048-point k-mesh for the density of states, spin-polarised): 1.8 min on 16 vCPUs (AMD EPYC)."]}}